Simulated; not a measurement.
{"fragment": "BCl", "formula": "BCl", "face": "Ni(111)", "about": "Part of a network of reactions for the thermal atomic layer deposition of Ni on itself. The slab was cut from the crystal at rev-vdW-DF2's lattice (a = 3.497 Å), and is 6.1 Å thick, with its lowest 50% of atoms held. It's a magnet in rev-vdW-DF2, with up to 0.7 μB on an atom, and the learned potentials that proposed its structures take no spin. In rev-vdW-DF2's tests of this slab with Cl, CO and an adatom, a finer k-mesh than the energies' moved an energy of adsorption by up to 0.01 eV (0.8%), a wider cell (where the site was the same) by 0.007 eV (0.4%), and more held layers by 0.01 eV (0.6%), where the percentages are of those energies' mean size. r²SCAN+rVV10 makes the clean slab a stronger magnet than rev-vdW-DF2 does (0.81 μB an atom against 0.65), and can stand apart on it: counted from CH₄ and H₂, it puts a C atom 0.48 eV higher, against at most 0.13 on the pure metals without spin.", "method": "Plane-wave PAW DFT. rev-vdW-DF2 made the structures and vibrations, from starts that learned potentials proposed, and r²SCAN+rVV10, optB88-vdW and RPBE are single points on those structures. optB88-vdW is close kin to rev-vdW-DF2, so their agreement shows little, and RPBE has no dispersion, so it binds large fragments too weakly. A star marks what is adsorbed. Each fragment is alone in its cell on a clean face, where a film that grows is crowded and rough. Energies are electronic, with no zero-point energy unless they say so. The slab is Ni64, with its lowest 32 atoms held, in a cell of 0.85 nm² by 22.5 Å, with a dipole correction. Its k-mesh is 2×2 shifted for structures and 3×3 shifted for energies, which are extrapolated from a Gaussian smearing of 0.2 eV. Each energy had a search for lower electronic states. rev-vdW-DF2's also tested for a magnet, and the other methods have spin only where it found one. Free molecules and solids were relaxed in rev-vdW-DF2 too, in cells and meshes of their own, and each method has one cutoff for them and the slab. Atoms count as bonded within 1.22 times the sum of their covalent radii plus 0.1 Å, and hollows of different stacking aren't told apart. Wavenumbers are with the slab held still, so by the reduced mass the stretch of a bond to one of its atoms is too low, by up to about half where that atom is much the lighter.", "search": "The learned potential PET-MAD relaxed 40 starts, which were made by docking it at random sites. It then tried 16 changes to the lowest. Another learned potential relaxed 48 more starts. DFT relaxed 2 of the proposed structures.", "known_errors": ["Against 9 binding energies of H, O and small molecules on Ru, Rh and Ir, derived from measurements, the mean absolute error was 0.33 eV (29% of the mean size) in rev-vdW-DF2, 0.49 (43%) in r²SCAN+rVV10, 0.33 (29%) in optB88-vdW and 0.29 (25%) in RPBE. In rev-vdW-DF2, all of them were too strong. RPBE's error is mostly that of NH₃ and two alkanes, which it binds too weakly or not at all. In rev-vdW-DF2, 7 differences between them of over 0.2 eV (0.61 on average) were 25% off, and 100% had the right sign. So rev-vdW-DF2 missed our pass mark (0.2 eV and 25%, with differences under 50% off and 85% right in sign). Trends between faces are barely tested. No measured case had a halogen, a precursor or a large ligand, or was on Mo or a compound.", "A random 75 early fragments were searched again, about three times as hard and from another seed. In rev-vdW-DF2 that found a state over 0.1 eV lower (3% of a mean formation energy) in 6 of them, by at most 0.8 eV. The larger ones among them had had about 50 to 65 starts on PET-MAD, where later ones have 112."], "formation_energy_eV": {"reaction": "BH3(g) + HCl(g) → BCl* + 2 H2(g)", "rev-vdW-DF2": -2.45, "r²SCAN+rVV10": -2.37, "optB88-vdW": -2.38, "RPBE": -1.91, "range": "0.54 eV, 24% of their mean size (0.08 eV without RPBE)", "signs": "agree"}, "in_rev-vdW-DF2": {"bonded": "B to 3 Ni", "bonds_to_the_slab_Å": {"B1–Ni(s)": [1.97, 1.97, 1.97]}, "own_bonds_Å": {"B1–Cl2": 1.73}, "bader_charge_e": 0.02, "bader_charges_e": {"B1": 0.69, "Cl2": -0.67}, "work_function_eV": {"clean": 5.33, "with_it": 5.37}, "d_band_centre_of_the_bonded_atoms_when_clean_eV": -1.46, "moment_of_the_cell_μB": {"clean": 41.45, "with_it": 40.13}, "largest_move_of_a_slab_atom_Å": 0.05, "wavenumbers_cm-1": "68 70 250 306 309 921", "structure_Å": "B1 0.00 0.00 1.38; Cl2 0.00 0.00 3.11; Ni(s) -1.25 -0.72 0.04; Ni(s) 1.25 -0.72 0.04; Ni(s) 0.00 1.44 0.04"}, "run_times": ["a search for a fragment's poses with the learned potential PET-MAD (66 atoms): 73 s on 16 vCPUs (AMD EPYC).", "relaxations with a learned potential, and not DFT (66 atoms): 5 s on one shared H100.", "rev-vdW-DF2 relaxation of a slab, 3 runs (64 to 66 atoms): 78 to 157 s each on 16 vCPUs (AMD EPYC, Intel Xeon).", "rev-vdW-DF2 single point on a slab, with a search for lower electronic states, 3 runs (64 to 66 atoms): 145 to 191 s each on 16 vCPUs (AMD EPYC, Intel Xeon).", "r²SCAN+rVV10 single point on a slab, with a search for lower electronic states, 2 runs (64 to 66 atoms): 550 to 800 s each on 16 vCPUs (Intel Xeon).", "optB88-vdW single point on a slab, with a search for lower electronic states, 2 runs (64 to 66 atoms): 158 to 166 s each on 16 vCPUs (AMD EPYC).", "RPBE single point on a slab, with a search for lower electronic states, 2 runs (64 to 66 atoms): 136 to 316 s each on 16 vCPUs (AMD EPYC, Intel Xeon).", "rev-vdW-DF2 force constants of an adsorbate by finite differences in the DFT code (66 atoms): 323 s on 16 vCPUs (Intel Xeon)."]}